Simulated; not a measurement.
{"series": "Loss of L from Co(CO)2(NO)L as a neutral molecule, in the gas", "what_changes": "the ligand L", "about": "These values are gathered from the members' own records, and the series may have further members that aren't given here. A pair of members is compared in the methods that have both. The methods disagree on it if two put it in opposite orders, each by more than any stated margin, and it's otherwise too close to tell if one is within that margin. Signs are counted likewise. A percentage is null where the mean size is within the margin. Agreement between methods doesn't show that they're right.", "quantities": [{"quantity": "the reaction's enthalpy at 298 K, in kJ/mol", "methods_and_checks": ["Single points, in Gaussian bases, on PBE0-D3(BJ) structures, with shared vibrational and spin–orbit terms. CCSD(T) is in a triple-zeta basis, with MP2's correction to quadruple zeta. A member may never have been made. The check that follows covers only the members that are marked as within it. On 25 measured binding enthalpies of neutral ligands (mostly CO on transition metals, and amines and ethers on group 13), ωB97M-V is off by a mean of 13 kJ/mol (12%), and misses the marks that were set beforehand."], "members": [{"member": "Co(C2H4)(CO)2(NO) (L = C2H4, ethylene)", "note": "It's within the check. Without the double hybrid the functionals' values of the reaction energy still span 51 kJ/mol, and no CCSD(T) decides between them. In ωB97M-V, Co(C2H4)(CO)2(NO) is a mixture of spins (⟨S²⟩ is 0.68, against 0.00 for a pure singlet), and its energy isn't corrected for that. The DFT code warned of Co(C2H4)(CO)2(NO) in r²SCAN-D4 (changed spin), so that method's value is less sure. In ωB97M-V, Co(CO)2(NO) is a mixture of spins (⟨S²⟩ is 1.05, against 0.00 for a pure singlet), and its energy isn't corrected for that. The DFT code warned of Co(CO)2(NO) in r²SCAN-D4 (changed spin), so that method's value is less sure. Its own record has more doubts.", "ωB97M-V": 86.2, "PBE0-D3(BJ)": 100.9, "r²SCAN-D4": 137.0, "ωB97M(2)": 199.8}, {"member": "Co(vtms)(CO)2(NO) (L = vtms, vinyltrimethylsilane)", "note": "It's within the check. Without the double hybrid the functionals' values of the reaction energy still span 48 kJ/mol, and no CCSD(T) decides between them. In ωB97M-V, Co(vtms)(CO)2(NO) is a mixture of spins (⟨S²⟩ is 0.69, against 0.00 for a pure singlet), and its energy isn't corrected for that. The DFT code warned of Co(vtms)(CO)2(NO) in r²SCAN-D4 (changed spin), so that method's value is less sure. In ωB97M-V, Co(CO)2(NO) is a mixture of spins (⟨S²⟩ is 1.05, against 0.00 for a pure singlet), and its energy isn't corrected for that. The DFT code warned of Co(CO)2(NO) in r²SCAN-D4 (changed spin), so that method's value is less sure. Its own record has more doubts.", "ωB97M-V": 99.5, "PBE0-D3(BJ)": 112.4, "r²SCAN-D4": 147.4, "ωB97M(2)": 213.0}, {"member": "Co(C2Me2)(CO)2(NO) (L = C2Me2, 2-butyne)", "note": "It's within the check. Without the double hybrid the functionals' values of the reaction energy still span 47 kJ/mol, and no CCSD(T) decides between them. In ωB97M-V, Co(C2Me2)(CO)2(NO) is a mixture of spins (⟨S²⟩ is 0.76, against 0.00 for a pure singlet), and its energy isn't corrected for that. The DFT code warned of Co(C2Me2)(CO)2(NO) in r²SCAN-D4 (changed spin), so that method's value is less sure. In ωB97M-V, Co(CO)2(NO) is a mixture of spins (⟨S²⟩ is 1.05, against 0.00 for a pure singlet), and its energy isn't corrected for that. The DFT code warned of Co(CO)2(NO) in r²SCAN-D4 (changed spin), so that method's value is less sure. Its own record has more doubts.", "ωB97M-V": 78.8, "PBE0-D3(BJ)": 91.8, "r²SCAN-D4": 126.2, "ωB97M(2)": 177.2}, {"member": "Co(CO)3(NO) (L = CO, carbonyl)", "note": "It's within the check. Without the double hybrid the functionals' values of the reaction energy still span 73 kJ/mol, and no CCSD(T) decides between them. In ωB97M-V, Co(CO)3(NO) is a mixture of spins (⟨S²⟩ is 0.51, against 0.00 for a pure singlet), and its energy isn't corrected for that. The DFT code warned of Co(CO)3(NO) in r²SCAN-D4 (changed spin), so that method's value is less sure. In ωB97M-V, Co(CO)2(NO) is a mixture of spins (⟨S²⟩ is 1.05, against 0.00 for a pure singlet), and its energy isn't corrected for that. The DFT code warned of Co(CO)2(NO) in r²SCAN-D4 (changed spin), so that method's value is less sure. Its own record has more doubts.", "ωB97M-V": 116.7, "PBE0-D3(BJ)": 143.3, "r²SCAN-D4": 189.6, "ωB97M(2)": 267.0}, {"member": "Co(CO)2(NO)(N2) (L = N2, dinitrogen)", "note": "It's within the check. Without the double hybrid the functionals' values of the reaction energy still span 46 kJ/mol, and no CCSD(T) decides between them. In ωB97M-V, Co(CO)2(NO)(N2) is a mixture of spins (⟨S²⟩ is 0.83, against 0.00 for a pure singlet), and its energy isn't corrected for that. The DFT code warned of Co(CO)2(NO)(N2) in r²SCAN-D4 (changed spin), so that method's value is less sure. In ωB97M-V, Co(CO)2(NO) is a mixture of spins (⟨S²⟩ is 1.05, against 0.00 for a pure singlet), and its energy isn't corrected for that. The DFT code warned of Co(CO)2(NO) in r²SCAN-D4 (changed spin), so that method's value is less sure.", "ωB97M-V": 42.8, "PBE0-D3(BJ)": 57.8, "r²SCAN-D4": 88.9, "ωB97M(2)": 115.6}, {"member": "Co(CO)2(NO)(CNMe) (L = CNMe, methyl isocyanide)", "note": "It's within the check. Without the double hybrid the functionals' values of the reaction energy still span 64 kJ/mol, and no CCSD(T) decides between them. In ωB97M-V, Co(CO)2(NO)(CNMe) is a mixture of spins (⟨S²⟩ is 0.62, against 0.00 for a pure singlet), and its energy isn't corrected for that. The DFT code warned of Co(CO)2(NO)(CNMe) in r²SCAN-D4 (changed spin), so that method's value is less sure. In ωB97M-V, Co(CO)2(NO) is a mixture of spins (⟨S²⟩ is 1.05, against 0.00 for a pure singlet), and its energy isn't corrected for that. The DFT code warned of Co(CO)2(NO) in r²SCAN-D4 (changed spin), so that method's value is less sure. Its own record has more doubts.", "ωB97M-V": 133.2, "PBE0-D3(BJ)": 156.9, "r²SCAN-D4": 197.1, "ωB97M(2)": 262.1}, {"member": "Co(CO)2(NO)(PH3) (L = PH3, phosphine)", "note": "It's within the check. Without the double hybrid the functionals' values of the reaction energy still span 52 kJ/mol, and no CCSD(T) decides between them. In ωB97M-V, Co(CO)2(NO)(PH3) is a mixture of spins (⟨S²⟩ is 0.58, against 0.00 for a pure singlet), and its energy isn't corrected for that. The DFT code warned of Co(CO)2(NO)(PH3) in r²SCAN-D4 (changed spin), so that method's value is less sure. In ωB97M-V, Co(CO)2(NO) is a mixture of spins (⟨S²⟩ is 1.05, against 0.00 for a pure singlet), and its energy isn't corrected for that. The DFT code warned of Co(CO)2(NO) in r²SCAN-D4 (changed spin), so that method's value is less sure. Its own record has more doubts.", "ωB97M-V": 103.9, "PBE0-D3(BJ)": 122.3, "r²SCAN-D4": 155.4, "ωB97M(2)": 231.9}, {"member": "Co(CO)2(NO)(PMe3) (L = PMe3, trimethylphosphine)", "note": "It's within the check. Without the double hybrid the functionals' values of the reaction energy still span 60 kJ/mol, and no CCSD(T) decides between them. In ωB97M-V, Co(CO)2(NO)(PMe3) is a mixture of spins (⟨S²⟩ is 0.52, against 0.00 for a pure singlet), and its energy isn't corrected for that. The DFT code warned of Co(CO)2(NO)(PMe3) in r²SCAN-D4 (changed spin), so that method's value is less sure. In ωB97M-V, Co(CO)2(NO) is a mixture of spins (⟨S²⟩ is 1.05, against 0.00 for a pure singlet), and its energy isn't corrected for that. The DFT code warned of Co(CO)2(NO) in r²SCAN-D4 (changed spin), so that method's value is less sure. Its own record has more doubts.", "ωB97M-V": 151.3, "PBE0-D3(BJ)": 173.9, "r²SCAN-D4": 211.7, "ωB97M(2)": 297.6}, {"member": "Co(CO)2(NO)(PEt3) (L = PEt3, triethylphosphine)", "note": "It's within the check. Without the double hybrid the functionals' values of the reaction energy still span 59 kJ/mol, and no CCSD(T) decides between them. In ωB97M-V, Co(CO)2(NO)(PEt3) is a mixture of spins (⟨S²⟩ is 0.50, against 0.00 for a pure singlet), and its energy isn't corrected for that. The DFT code warned of Co(CO)2(NO)(PEt3) in r²SCAN-D4 (changed spin), so that method's value is less sure. In ωB97M-V, Co(CO)2(NO) is a mixture of spins (⟨S²⟩ is 1.05, against 0.00 for a pure singlet), and its energy isn't corrected for that. The DFT code warned of Co(CO)2(NO) in r²SCAN-D4 (changed spin), so that method's value is less sure. Its own record has more doubts.", "ωB97M-V": 162.7, "PBE0-D3(BJ)": 184.7, "r²SCAN-D4": 221.5, "ωB97M(2)": 311.6}, {"member": "Co(CO)2(NO)(NH3) (L = NH3, ammine)", "note": "It's within the check. In ωB97M-V, Co(CO)2(NO)(NH3) is a mixture of spins (⟨S²⟩ is 0.97, against 0.00 for a pure singlet), and its energy isn't corrected for that. The DFT code warned of Co(CO)2(NO)(NH3) in r²SCAN-D4 (changed spin), so that method's value is less sure. In ωB97M-V, Co(CO)2(NO) is a mixture of spins (⟨S²⟩ is 1.05, against 0.00 for a pure singlet), and its energy isn't corrected for that. The DFT code warned of Co(CO)2(NO) in r²SCAN-D4 (changed spin), so that method's value is less sure.", "ωB97M-V": 89.8, "PBE0-D3(BJ)": 95.8, "r²SCAN-D4": 112.3, "ωB97M(2)": 127.5}, {"member": "Co(CO)2(NO)(NMe3) (L = NMe3, trimethylamine)", "note": "It's within the check. In ωB97M-V, Co(CO)2(NO)(NMe3) is a mixture of spins (⟨S²⟩ is 0.99, against 0.00 for a pure singlet), and its energy isn't corrected for that. The DFT code warned of Co(CO)2(NO)(NMe3) in r²SCAN-D4 (changed spin), so that method's value is less sure. In ωB97M-V, Co(CO)2(NO) is a mixture of spins (⟨S²⟩ is 1.05, against 0.00 for a pure singlet), and its energy isn't corrected for that. The DFT code warned of Co(CO)2(NO) in r²SCAN-D4 (changed spin), so that method's value is less sure.", "ωB97M-V": 105.3, "PBE0-D3(BJ)": 105.8, "r²SCAN-D4": 125.5, "ωB97M(2)": 145.3}, {"member": "Co(CO)2(NO)(py) (L = py, pyridine)", "note": "It's within the check. In ωB97M-V, Co(CO)2(NO)(py) is a mixture of spins (⟨S²⟩ is 0.98, against 0.00 for a pure singlet), and its energy isn't corrected for that. The DFT code warned of Co(CO)2(NO)(py) in r²SCAN-D4 (changed spin), so that method's value is less sure. In ωB97M-V, Co(CO)2(NO) is a mixture of spins (⟨S²⟩ is 1.05, against 0.00 for a pure singlet), and its energy isn't corrected for that. The DFT code warned of Co(CO)2(NO) in r²SCAN-D4 (changed spin), so that method's value is less sure.", "ωB97M-V": 103.1, "PBE0-D3(BJ)": 109.1, "r²SCAN-D4": 129.2, "ωB97M(2)": 144.7}, {"member": "Co(CO)2(NO)(NCMe) (L = NCMe, acetonitrile)", "note": "It's within the check. In ωB97M-V, Co(CO)2(NO)(NCMe) is a mixture of spins (⟨S²⟩ is 0.92, against 0.00 for a pure singlet), and its energy isn't corrected for that. The DFT code warned of Co(CO)2(NO)(NCMe) in r²SCAN-D4 (changed spin), so that method's value is less sure. In ωB97M-V, Co(CO)2(NO) is a mixture of spins (⟨S²⟩ is 1.05, against 0.00 for a pure singlet), and its energy isn't corrected for that. The DFT code warned of Co(CO)2(NO) in r²SCAN-D4 (changed spin), so that method's value is less sure.", "ωB97M-V": 82.9, "PBE0-D3(BJ)": 93.8, "r²SCAN-D4": 117.0, "ωB97M(2)": 138.3}, {"member": "Co(CO)2(NO)(OH2) (L = OH2, aqua)", "note": "It's within the check. In ωB97M-V, Co(CO)2(NO)(OH2) is a mixture of spins (⟨S²⟩ is 1.07, against 0.00 for a pure singlet), and its energy isn't corrected for that. In ωB97M-V, Co(CO)2(NO) is a mixture of spins (⟨S²⟩ is 1.05, against 0.00 for a pure singlet), and its energy isn't corrected for that. The DFT code warned of Co(CO)2(NO) in r²SCAN-D4 (changed spin), so that method's value is less sure.", "ωB97M-V": 52.5, "PBE0-D3(BJ)": 51.5, "r²SCAN-D4": 60.9, "ωB97M(2)": 58.5}, {"member": "Co(CO)2(NO)(thf) (L = thf, tetrahydrofuran)", "note": "It's within the check. In ωB97M-V, Co(CO)2(NO)(thf) is a mixture of spins (⟨S²⟩ is 1.06, against 0.00 for a pure singlet), and its energy isn't corrected for that. The DFT code warned of Co(CO)2(NO)(thf) in r²SCAN-D4 (changed spin), so that method's value is less sure. In ωB97M-V, Co(CO)2(NO) is a mixture of spins (⟨S²⟩ is 1.05, against 0.00 for a pure singlet), and its energy isn't corrected for that. The DFT code warned of Co(CO)2(NO) in r²SCAN-D4 (changed spin), so that method's value is less sure.", "ωB97M-V": 70.8, "PBE0-D3(BJ)": 68.9, "r²SCAN-D4": 82.2, "ωB97M(2)": 88.5}, {"member": "Co(CO)2(NO)(SMe2) (L = SMe2, dimethyl sulfide)", "note": "It's within the check. In ωB97M-V, Co(CO)2(NO)(SMe2) is a mixture of spins (⟨S²⟩ is 0.84, against 0.00 for a pure singlet), and its energy isn't corrected for that. The DFT code warned of Co(CO)2(NO)(SMe2) in r²SCAN-D4 (changed spin), so that method's value is less sure. In ωB97M-V, Co(CO)2(NO) is a mixture of spins (⟨S²⟩ is 1.05, against 0.00 for a pure singlet), and its energy isn't corrected for that. The DFT code warned of Co(CO)2(NO) in r²SCAN-D4 (changed spin), so that method's value is less sure.", "ωB97M-V": 101.2, "PBE0-D3(BJ)": 112.8, "r²SCAN-D4": 138.9, "ωB97M(2)": 173.8}], "agreement": {"margin": 4.0, "all methods": {"on_each_member's_sign": {"agree": 16, "disagree": 0}, "on_each_pair's_order": {"agree": 97, "disagree": 13, "too_close_to_tell": 10}}, "PBE0-D3(BJ) against ωB97M-V": {"on_each_member's_sign": {"agree": 16, "disagree": 0}, "on_each_pair's_order": {"agree": 105, "disagree": 3, "too_close_to_tell": 12}, "mean_difference": 12.6, "mean_absolute_difference_as_percent_of_the_mean_size": 13.1, "mean_absolute_difference_in_changes_between_members_as_percent_of_their_mean_size": 28.5}, "r²SCAN-D4 against ωB97M-V": {"on_each_member's_sign": {"agree": 16, "disagree": 0}, "on_each_pair's_order": {"agree": 99, "disagree": 9, "too_close_to_tell": 12}, "mean_difference": 41.3, "mean_absolute_difference_as_percent_of_the_mean_size": 41.8, "mean_absolute_difference_in_changes_between_members_as_percent_of_their_mean_size": 61.7}, "ωB97M(2) against ωB97M-V": {"on_each_member's_sign": {"agree": 16, "disagree": 0}, "on_each_pair's_order": {"agree": 97, "disagree": 13, "too_close_to_tell": 10}, "mean_difference": 85.7, "mean_absolute_difference_as_percent_of_the_mean_size": 86.8, "mean_absolute_difference_in_changes_between_members_as_percent_of_their_mean_size": 157.1}}}, {"quantity": "the length of the bond that breaks, in Å", "methods_and_checks": ["Relaxed in PBE0-D3(BJ), in the DFT code. On 33 measured gas-phase bond lengths, PBE0-D3(BJ) is off by a mean of 0.009 Å (0.5%), and passes the marks that were set beforehand."], "members": [{"member": "Co(CO)3(NO) (L = CO, carbonyl)", "PBE0-D3(BJ)": 1.803}, {"member": "Co(CO)2(NO)(N2) (L = N2, dinitrogen)", "PBE0-D3(BJ)": 1.913}, {"member": "Co(CO)2(NO)(CNMe) (L = CNMe, methyl isocyanide)", "PBE0-D3(BJ)": 1.855}, {"member": "Co(CO)2(NO)(PH3) (L = PH3, phosphine)", "PBE0-D3(BJ)": 2.191}, {"member": "Co(CO)2(NO)(PMe3) (L = PMe3, trimethylphosphine)", "PBE0-D3(BJ)": 2.184}, {"member": "Co(CO)2(NO)(PEt3) (L = PEt3, triethylphosphine)", "PBE0-D3(BJ)": 2.19}, {"member": "Co(CO)2(NO)(NH3) (L = NH3, ammine)", "PBE0-D3(BJ)": 2.096}, {"member": "Co(CO)2(NO)(NMe3) (L = NMe3, trimethylamine)", "PBE0-D3(BJ)": 2.117}, {"member": "Co(CO)2(NO)(py) (L = py, pyridine)", "PBE0-D3(BJ)": 2.048}, {"member": "Co(CO)2(NO)(NCMe) (L = NCMe, acetonitrile)", "PBE0-D3(BJ)": 1.956}, {"member": "Co(CO)2(NO)(OH2) (L = OH2, aqua)", "PBE0-D3(BJ)": 2.172}, {"member": "Co(CO)2(NO)(thf) (L = thf, tetrahydrofuran)", "PBE0-D3(BJ)": 2.108}, {"member": "Co(CO)2(NO)(SMe2) (L = SMe2, dimethyl sulfide)", "PBE0-D3(BJ)": 2.281}]}]}